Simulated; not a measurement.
{"formula": "PrScO3", "space_group": "Pnma", "property": "the gap's shift by zero-point motion and by warming, and its slope", "method": {"name": "the gap with temperature, starting from the crystal as relaxed in r²SCAN", "program": "VASP 6.6.1; our DFT code; the learned potential PET-OMat", "settings": {"functional": "r2SCAN"}, "run_in": "r²SCAN", "in_general": "Second-order perturbation theory (Allen, Heine and Cardona, non-adiabatic) shifts the ground state's band edges by PBEsol's or r²SCAN's harmonic phonons, corrected for long polar waves. Thermal expansion comes from a learned potential, which relaxes the crystal itself, and its effect from the ground state's method. Anharmonicity, spin–orbit coupling and excitons are omitted. PBE's zero-point shifts mostly lie within 25% of measured ones (Miglio and others, 2020), and slopes are usually too gentle. A run that names no functional takes r²SCAN where the tool allows that for the crystal, and otherwise PBEsol. In our tests on 15 crystals, r²SCAN's zero-point shifts were 40% over measured ones at the median. PBEsol's shifts are ABINIT's or Quantum ESPRESSO 7.5's, with our own pseudopotentials. r²SCAN's are VASP's, from displaced supercells. Our scripts join the sums and work out α, the expansion, supercells' force constants and, outside ABINIT, the longest waves.", "caveats": ["Its expansion is a learned potential's. Such potentials' expansions are typically 10 to 20% off measurement, and they often err on which axis expands more.", "Our PAW files hold the 4f electrons of Pr in the core, as those of a trivalent ion, so its 4f moments and levels are left out unless a method treats that shell by name."]}, "values": {"zero-point_shift_of_the_gap_with_r²SCAN's_phonons_in_meV": null, "shift_of_the_gap_at_300_K_from_the_static_crystal's_with_r²SCAN's_phonons_in_meV": null, "change_of_the_gap_with_temperature_near_300_K_with_r²SCAN's_phonons_in_meV/K": null, "change_of_the_gap_with_temperature_near_300_K_at_a_fixed_lattice_with_r²SCAN's_phonons_in_meV/K": -0.639, "zero-point_shift_of_the_gap_at_a_fixed_lattice_with_r²SCAN's_phonons_in_meV": -490, "shift_of_the_gap_at_300_K_at_a_fixed_lattice_with_r²SCAN's_phonons_in_meV": -591, "band_gap_at_300_K_with_r²SCAN's_phonons_in_eV": null, "Fröhlich_coupling_α_of_the_more_strongly_coupled_carrier_with_r²SCAN's_phonons": 4.5}, "structure": {"cell": {"a": 5.812, "b": 8.054, "c": 5.618}, "sites": [["Pr", "4c", 0.0536, 0.25, 0.4855], ["Sc", "4a", 0, 0, 0], ["O", "4c", 0.4638, 0.25, 0.603], ["O", "8d", 0.2023, 0.5548, 0.7017]], "relaxed_in": "r²SCAN", "starting_structure": "a measured one from the Crystallography Open Database"}, "notes_on_the_results": {"notes": ["The gap with temperature, by the non-adiabatic theory of Allen, Heine and Cardona in VASP, with r²SCAN's electrons and harmonic phonons in the ground state's own cell. Relaxed again in this calculation, the atoms move by up to 0.01 Å. Between the ground state's band edges this calculation has a gap of 4.88 eV.", "At a fixed lattice, zero-point motion moves the valence edge (at Γ) by +234 meV and the conduction edge (at Γ) by −256, and so the gap by −490. At 300 K these are +281, −310 and −591 meV.", "For comparison, the long-range field of polar phonons alone would bind a hole by 316 meV (α = 4.5, with ⟨√m⟩² = 3.2 electron masses), and an electron by 237 meV (α = 3.4, with ⟨√m⟩² = 1.8 electron masses). That is Fröhlich's αħω, with ε∞ = 4.6, ε₀ = 23.7 and a mean polar phonon of 70 meV. The Born charges and ε∞ are by perturbation theory in our DFT code, with r²SCAN.", "The phonons' mean energy is 40 meV. The atoms' root mean square displacements along one axis at 0 and 300 K are, in pm: O 5.7 and 8.0; Sc 3.8 and 6.1; Pr 3.3 and 6.9.", "The thermal expansion is by the quasi-harmonic approximation to first order, in the learned potential PET-OMat, on a structure that the potential relaxed and DFT didn't. Put on the ground state's own cell, it changes the volume by +0.91% at 0 K and +1.66% at 300 K, by which temperature it has changed a by +0.54%, b by +0.79% and c by +0.32%. In r²SCAN that moves the gap by −22 and −40 meV, with a slope of −0.105 meV/K near 300 K. Such potentials' expansions are typically 10 to 20% off measurement, and they often err on which axis expands more. No other learned potential that this tool uses knows all its elements, to check that by.", "At a fixed lattice, the gap changes by −0.639 meV/K near 300 K. With the expansion's −22 and −40 meV, its shifts at 0 and 300 K would be −512 and −631 meV, with a slope of −0.745 meV/K, but those totals count as no value.", "The phonons were calculated in one supercell, of 80 atoms and with one wave vector for its electrons, and interpolated to a mesh of 14×10×14, with a correction for longer polar waves. Halving that mesh moves the shifts at 0 and 300 K by 8 and 11 meV, and the slope by 0.05 meV/K. Another valley lies close to the valence edge, and may shift differently. The sum's broadening, of 20 meV, makes the polar phonons' part of the slope a tenth or two too steep."]}, "run_times": {"this_calculation": ["Our DFT code, r²SCAN single point, 5 runs (20 atoms): from 13 s (36 k-points) to 27 s (150 k-points) on 4 vCPUs (Intel Xeon), summing to 1.9 min.", "Our DFT code, r²SCAN DFPT permittivity and Born charges with their ground state (20 atoms, 36 k-points, 144-point k-mesh for the field's response in a reduced basis): 86 s on 16 vCPUs (AMD EPYC).", "The learned potential PET-OMat, relaxation, and quasi-harmonic phonons in supercells (20-atom unit cell): 3.8 min on 4 vCPUs (AMD EPYC).", "Our DFT code, r²SCAN single point with band energies, 4 runs (20 atoms, 36 k-points, bands at 47 k-points): 5 to 8 s each on 16 vCPUs (AMD EPYC), summing to 24 s.", "Our DFT code, r²SCAN single point with band energies, 3 runs (20 atoms, 36 k-points): from 7 s (bands at 4 k-points) to 10 s (bands at 17 k-points) on 4 vCPUs (AMD EPYC), summing to 25 s."]}}